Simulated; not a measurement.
{"formula": "CH3NdO7S", "space_group": "P4_3", "property": "relaxed structure and formation energy", "method": {"name": "r²SCAN+rVV10", "program": "our DFT code", "known_error": "On molecular and organic crystals with hydrogen in our tests, none with a Hubbard U, it put 14 formation energies 0.1 eV per atom below their measured enthalpies, and made volumes 5% too small, on average. Its competing phases and elements may have used any of our builds. Put on one zero, their energies agreed within 0.13 meV per atom in nine of ten, but about one magnetic run in fifty ended in another state."}, "notes": ["The hull is built from a list of measured and predicted phases of these elements, in the same method. Most of those were relaxed by a learned potential and then loosely by DFT, which in a few left the potential's cell as it was.", "The formation energy leaves out zero-point energy, which matters with so much hydrogen.", "The groups are judged by their atoms' distances, and leave out bonds to metals.", "A label such as H1 counts that element's sites, in the structure's order.", "Our list of phases has no other structure of this formula, so none was compared.", "Nd is calculated as trivalent, with its 4f electrons held in the core, so their moment and levels are left out. Its PAW file is pslibrary's, regenerated with an added f projector that was set by agreement with VASP.", "Holding 4f in the core leaves false steps in formation energy from one lanthanide to the next. In our tests against measurement, and relative to La₂O₃, the sesquioxides in plain r²SCAN are bound too weakly by 0.4 eV for each Pr, 0.25 for Nd and 0.1 for Sm, and too strongly by up to 0.1 for Tb to Er and 0.2 for Tm. Gd's and Lu's, with 4f in the valence, are 0.15 and 0.2 too weak on that scale. The steps are smaller in alloys. The energy above the hull mostly cancels these steps. A frozen 4f shell overstates the lanthanides' contraction. In our r²SCAN tests against measured cells, insulators' volumes were typically 2% too large with Pr or Nd and 1 to 2% too small with Dy to Tm, against 0.5% too large with Y, La or Lu.", "The gap in r²SCAN+rVV10 is usually too narrow, but the 4f levels that are left out, above all Pr's and Tb's, can really lie inside a wide gap, and make the real one narrower still."], "values": {"formation_energy_eV_per_atom": -1.815, "energy_above_hull_meV_per_atom": 34, "band_gap_eV": 5.06, "gap_is_direct": false, "least_direct_gap_eV": 5.09, "density_g_per_cm3": 3.68, "volume_Å3_per_atom": 10.54, "magnetic_order_without_4f_moments": "none", "covalent_groups_of_non_metals_per_formula_unit": {"CHO2": 1, "H2O": 1, "SO4": 1}, "dimensions_of_bonding": 3, "is_polar": true, "nearest_neighbours_Å": {"H–O": 0.97, "H–C": 1.1, "C–O": 1.26, "S–O": 1.46, "Nd–O": 2.36}, "neighbours": {"Nd": "9 O at 2.36 to 2.75 Å [1 more O at 3.46 Å]", "H1": "1 C at 1.10 Å", "H2": "1 O at 0.97 Å, facing 1 O at 2.03 Å (O–H···O 143°)", "H3": "1 O at 0.98 Å, facing 1 O at 1.72 Å (O–H···O 174°)", "C": "1 H at 1.10 Å and 2 O at 1.26 and 1.27 Å (O–C–O 121°)", "S": "4 O (1 at 1.46, 2 at 1.47 and 1 at 1.49 Å)", "O1 and O4": "1 C at 1.26 to 1.27 Å and 2 Nd at 2.53 to 2.75 Å", "O2, O3, O5 and O7": "1 S at 1.46 to 1.49 Å and 1 Nd at 2.36 to 2.50 Å", "O6": "2 H at 0.97 and 0.98 Å (105° apart) and 1 Nd at 2.46 Å"}, "shortest_distances_of_other_pairs_Å": {"Nd–C": 3.08}, "lowest_mixture_of_other_formulas": [{"formula": "Nd2(SO4)3·8H2O", "space_group": "C2/c", "share_of_atoms": 0.591, "formation_energy_eV_per_atom": -1.618, "structure_is_from": "the Materials Project"}, {"formula": "Nd2(CO3)3", "space_group": "I2_13", "share_of_atoms": 0.299, "formation_energy_eV_per_atom": -2.448, "structure_is_by_analogy": true}, {"formula": "Nd2(SO4)3", "space_group": "C2/c", "share_of_atoms": 0.045, "formation_energy_eV_per_atom": -2.354, "structure_is_from": "the Materials Project"}, {"formula": "CO2", "space_group": "Pa-3", "share_of_atoms": 0.038, "formation_energy_eV_per_atom": -1.384, "structure_is_from": "the Materials Project"}, {"formula": "S", "share_of_atoms": 0.026}], "energy_above_that_mixture_meV_per_atom": 34}, "measured": ["Measured at an unlisted temperature, as its mirror image in space group P4_1: a = 6.971 Å and c = 11.692 Å (Ju et al., Inorganic Chemistry, 2012; COD 4331357). The relaxed volume is 3.5% smaller. In the measured cell, the relaxed fractional coordinates put the farthest atom 0.33 Å from its measured place, once that is mirrored.", "The calculation began from the structure of COD 4331353 (Ju et al., Inorganic Chemistry, 2012, doi:10.1021/ic302134m).", "Measured: volume 10.93 Å³/atom (293 K, diffraction)."], "structure": {"cell": {"a": 6.879, "c": 11.581}, "sites": [["Nd", "4a", 0.1106, 0.3566, 0], ["H", "4a", 0.0077, 0.8401, 0.9567], ["H", "4a", 0.1697, 0.5958, 0.7742], ["H", "4a", 0.373, 0.5369, 0.82], ["C", "4a", 0.0954, 0.8476, 0.0356], ["S", "4a", 0.2538, 0.3852, 0.3105], ["O", "4a", 0.0126, 0.8533, 0.3235], ["O", "4a", 0.1316, 0.3338, 0.2105], ["O", "4a", 0.1337, 0.4645, 0.4037], ["O", "4a", 0.1403, 0.6938, 0.0875], ["O", "4a", 0.2087, 0.6485, 0.6033], ["O", "4a", 0.2393, 0.5631, 0.8446], ["O", "4a", 0.3989, 0.5353, 0.2762]], "relaxed_in": "r²SCAN+rVV10", "before_relaxation": {"source": "a measured one from the Crystallography Open Database", "space_group": "P4_3", "cell": {"a": 6.972, "c": 11.701}, "sites": [["Nd", "4a", 0.1157, 0.3707, 0], ["H", "4a", 0.046, 0.867, 0.9672], ["H", "4a", 0.151, 0.629, 0.8079], ["H", "4a", 0.258, 0.499, 0.7782], ["C", "4a", 0.114, 0.8651, 0.0364], ["S", "4a", 0.2318, 0.3867, 0.3077], ["O", "4a", 0.0269, 0.8351, 0.3278], ["O", "4a", 0.1086, 0.3697, 0.2073], ["O", "4a", 0.1144, 0.4358, 0.4066], ["O", "4a", 0.1602, 0.7137, 0.0841], ["O", "4a", 0.2063, 0.6705, 0.5855], ["O", "4a", 0.2551, 0.5755, 0.844], ["O", "4a", 0.3752, 0.5409, 0.2888]]}}, "notes_on_the_results": {"notes": ["DFT reaches this structure both by itself and after a learned potential has taken the relaxation's first steps. No distortion of lower symmetry was looked for, except any that an order of spins or orbitals brings, so the crystal may be unstable against one.", "Through its 9 O, Nd shares corners with 4 Nd and 4 S. Through its 4 O, S shares corners with 4 Nd. That count leaves out C.", "The formation energy is relative to double hcp Nd, H₂ molecules, graphite, orthorhombic S₈ and O₂ molecules.", "The relaxed crystal is itself among the listed phases, one from the Materials Project, and the Materials Project or the COD lists a sample in its space group.", "No moments survive from a start with parallel spins.", "The band gap is indirect, from M to Γ. The least direct gap lies at M."]}, "run_times": {"relaxation_and_ground_state": ["The learned potential PET-OMat, first guess at the structure, which DFT may not use (52 atoms): 26 s on 4 vCPUs (AMD EPYC).", "Our DFT code, r²SCAN+rVV10 single point, 3 runs (52 atoms): from 13 s (16 k-points, spin-polarised) to 21 s (72 k-points) on 16 vCPUs (AMD EPYC), summing to 53 s.", "Our DFT code, r²SCAN+rVV10 relaxation, 2 runs (52 atoms): 28 s (18 k-points, 10 steps) and 37 s (16 k-points, 12 steps) on 16 vCPUs (AMD EPYC).", "Our DFT code, r²SCAN+rVV10 single point with band energies, 3 runs (52 atoms, 16 k-points): from 22 s (bands at 20 k-points) to 28 s (bands at 40 k-points) on 16 vCPUs (AMD EPYC), summing to 76 s.", "Together these used 53 vCPU-minutes."]}}